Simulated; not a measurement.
{"formula": "C20H20F4N8O10", "space_group": "P-1", "property": "relaxed structure and formation energy", "method": {"name": "r²SCAN+rVV10", "program": "dft", "known_error": "On molecular and organic crystals with hydrogen in our tests, none with a Hubbard U, it put 14 formation energies 0.1 eV per atom below their measured enthalpies, and made volumes 5% too small, on average. Its competing phases and elements may have used any of our builds. Put on one zero, their energies agreed within 0.13 meV per atom in nine of ten, but about one magnetic run in fifty ended in another state."}, "notes": ["The hull is built from a list of measured and predicted phases of these elements, in the same method. Most of those were relaxed by a learned potential and then loosely by DFT, which in a few left the potential's cell as it was.", "The formation energy leaves out zero-point energy, which matters with so much hydrogen, and in our tests those of compounds rich in N–H bonds lay 0.06 to 0.19 eV per atom below their measured enthalpies.", "The cohesive energy is relative to free atoms, and not to free molecules.", "An organic compound can lie far above the hull and still keep, since its bonds change only over high barriers.", "The groups are judged by their atoms' distances, and leave out bonds to metals.", "A label such as C1 counts that element's sites, in the structure's order.", "The formation energy is relative to graphite, H₂ molecules, O₂ molecules, N₂ molecules and F₂ molecules.", "Our list of phases has no other structure of this formula, so none was compared.", "In a crystal of molecules, the gap in r²SCAN+rVV10 was typically 35 to 45% narrower than by G₀W₀ in our tests."], "structure": {"cell": {"a": 6.844, "b": 8.408, "c": 10.114, "alpha": 97.88, "beta": 97.92, "gamma": 99.06}, "sites": [["C", "2i", 0.0228, 0.1481, 0.0877], ["C", "2i", 0.1276, 0.7347, 0.4935], ["C", "2i", 0.1398, 0.9951, 0.9121], ["C", "2i", 0.2039, 0.645, 0.2663], ["C", "2i", 0.2895, 0.3222, 0.7094], ["C", "2i", 0.2911, 0.9299, 0.373], ["C", "2i", 0.291, 0.8125, 0.268], ["C", "2i", 0.3276, 0.5451, 0.8916], ["C", "2i", 0.4178, 0.6496, 0.8192], ["C", "2i", 0.4525, 0.5963, 0.6852], ["H", "2i", 0.0265, 0.7366, 0.8852], ["H", "2i", 0.0669, 0.4997, 0.3899], ["H", "2i", 0.1569, 0.1448, 0.1598], ["H", "2i", 0.1742, 0.999, 0.8106], ["H", "2i", 0.1977, 0.3029, 0.8923], ["H", "2i", 0.2091, 0.9825, 0.5595], ["H", "2i", 0.2752, 0.9885, 0.9806], ["H", "2i", 0.2976, 0.5807, 0.9931], ["H", "2i", 0.3524, 0.0577, 0.375], ["H", "2i", 0.4022, 0.3871, 0.5422], ["O", "2i", 0.0553, 0.701, 0.5934], ["O", "2i", 0.0744, 0.1455, 0.9546], ["O", "2i", 0.1936, 0.5329, 0.1725], ["O", "2i", 0.2293, 0.1781, 0.6592], ["O", "2i", 0.4638, 0.315, 0.3861], ["N", "2i", 0.1305, 0.6183, 0.3844], ["N", "2i", 0.2111, 0.8902, 0.4829], ["N", "2i", 0.2686, 0.3841, 0.8376], ["N", "2i", 0.3804, 0.4328, 0.6386], ["F", "2i", 0.373, 0.8458, 0.16], ["F", "2i", 0.4774, 0.8083, 0.869]], "relaxed_in": "r²SCAN+rVV10", "before_relaxation": {"source": "a measured one from the Crystallography Open Database", "space_group": "P-1", "cell": {"a": 7.085, "b": 8.473, "c": 10.229, "alpha": 98.13, "beta": 96.91, "gamma": 99.78}, "sites": [["C", "2i", 0.0271, 0.1472, 0.0864], ["C", "2i", 0.1276, 0.7343, 0.4933], ["C", "2i", 0.1347, 0.9913, 0.9117], ["C", "2i", 0.2065, 0.6469, 0.2685], ["C", "2i", 0.2873, 0.3209, 0.7082], ["C", "2i", 0.2897, 0.9295, 0.3745], ["C", "2i", 0.2912, 0.8144, 0.272], ["C", "2i", 0.3266, 0.5434, 0.8892], ["C", "2i", 0.4153, 0.6458, 0.8187], ["C", "2i", 0.4501, 0.5943, 0.6848], ["H", "2i", 0.012, 0.751, 0.891], ["H", "2i", 0.075, 0.515, 0.389], ["H", "2i", 0.143, 0.138, 0.15], ["H", "2i", 0.162, 0.991, 0.819], ["H", "2i", 0.203, 0.311, 0.881], ["H", "2i", 0.207, 0.966, 0.543], ["H", "2i", 0.255, 0.987, 0.973], ["H", "2i", 0.304, 0.576, 0.976], ["H", "2i", 0.341, 0.04, 0.377], ["H", "2i", 0.399, 0.398, 0.561], ["O", "2i", 0.0566, 0.699, 0.591], ["O", "2i", 0.0777, 0.1435, 0.9541], ["O", "2i", 0.1991, 0.5363, 0.1762], ["O", "2i", 0.2285, 0.1789, 0.6574], ["O", "2i", 0.4671, 0.3177, 0.385], ["N", "2i", 0.1319, 0.6192, 0.3843], ["N", "2i", 0.2094, 0.8886, 0.4833], ["N", "2i", 0.2653, 0.3825, 0.8346], ["N", "2i", 0.379, 0.432, 0.6392], ["F", "2i", 0.373, 0.8484, 0.1643], ["F", "2i", 0.4775, 0.8043, 0.8689]]}}, "values": {"formation_energy_eV_per_atom": -0.539, "energy_above_hull_meV_per_atom": 218, "cohesive_energy_eV_per_atom": 4.92, "band_gap_eV": 3.33, "gap_is_direct": true, "least_direct_gap_eV": 3.33, "density_g_per_cm3": 1.8, "volume_Å3_per_atom": 9.06, "magnetic_order": "none", "covalent_groups_of_non_metals_per_formula_unit": {"C4H8O2": 1, "C4H3FN2O2": 4}, "dimensions_of_bonding": 0, "is_polar": false, "nearest_neighbours_Å": {"H–N": 1.02, "C–H": 1.09, "C–O": 1.23, "C–F": 1.34}, "neighbours": {"C1 and C3": "2 H at 1.09 to 1.10 Å (108 to 110° apart), 1 O at 1.44 Å and 1 C at 1.51 Å (O–C–C 110°)", "C2 and C5": "1 O at 1.23 Å and 2 N at 1.36 to 1.38 Å", "C4 and C10": "1 O at 1.23 to 1.24 Å, 1 N at 1.38 to 1.39 Å and 1 C at 1.43 to 1.44 Å", "C6 and C8": "1 H at 1.09 Å, 1 C at 1.35 Å and 1 N at 1.36 Å (C–C–N 120°)", "C7 and C9": "1 F at 1.34 Å and 2 C at 1.35 to 1.44 Å", "H1, H3, H4, H7, H8 and H9": "1 C at 1.09 to 1.10 Å", "H2 and H6": "1 N at 1.02 to 1.04 Å, facing 1 O at 1.78 to 1.80 Å (N–H···O 164 to 176°)", "H5 and H10": "1 N at 1.04 Å, facing 1 O at 1.70 to 1.74 Å (N–H···O 169 to 174°)", "O1, O3, O4 and O5": "1 C at 1.23 to 1.24 Å", "O2": "2 C at 1.44 Å (110° apart)", "N1, N2, N3 and N4": "1 H at 1.02 to 1.04 Å and 2 C at 1.36 to 1.39 Å (C–N–C 123 to 127°)", "F1 and F2": "1 C at 1.34 Å"}, "lowest_mixture_of_other_formulas": [{"formula": "C3H3O3N3", "space_group": "C2/c", "share_of_atoms": 0.323, "formation_energy_eV_per_atom": -0.711, "structure_is_from": "the Materials Project"}, {"formula": "NH4HF2", "space_group": "Pmna", "share_of_atoms": 0.258, "formation_energy_eV_per_atom": -1.183, "structure_is_from": "the Materials Project"}, {"formula": "C", "share_of_atoms": 0.21}, {"formula": "NH4HCO3", "space_group": "Pccn", "share_of_atoms": 0.161, "formation_energy_eV_per_atom": -0.965, "structure_is_from": "the Materials Project"}, {"formula": "CO2", "space_group": "Pa-3", "share_of_atoms": 0.048, "formation_energy_eV_per_atom": -1.384, "structure_is_from": "the Materials Project"}], "energy_above_that_mixture_meV_per_atom": 218}, "measured": ["Measured at 150 K: a = 7.085 Å, b = 8.473 Å, c = 10.229 Å, α = 98.13°, β = 96.91° and γ = 99.78° (Hulme and Tocher, Acta Crystallographica E, 2004; COD 2204297). The relaxed volume is 5.2% smaller. In the measured cell, the relaxed fractional coordinates put every atom but H within 0.06 Å of its measured place, and every H within 0.21 Å. A measured place of H is often rough, above all where it was found with X-rays, which hardly see H and put it too near the atom that it is bonded to."], "notes_on_the_results": {"notes": ["DFT reaches this structure both by itself and after a learned potential has taken the relaxation's first steps. No distortion of lower symmetry was looked for, except any that an order of spins or orbitals brings, so the crystal may be unstable against one.", "Its volume ends 5% smaller than in the measured structure from which it began. The calculation leaves out thermal and zero-point expansion.", "The strongest bonds, judged by their lengths, form separate C₄H₈O₂ and C₄H₃O₂N₂F groups, and the shortest contact between those is H–O at 1.70 Å. Between atoms other than H it is O–N at 2.73 Å.", "No moments survive from a start with parallel spins.", "The band gap is direct, at the zone-boundary point k = (0.5, 0, −0.5). Here k is in the reciprocal axes of the conventional cell."]}, "run_times": {"relaxation_and_ground_state": ["The learned potential PET-MAD, first guess at the structure, which DFT may not use (62 atoms): 45 s on 4 vCPUs (AMD EPYC).", "r²SCAN+rVV10 single point, 2 runs (62 atoms, 18 k-points, spin-polarised): 14 to 25 s each on 16 vCPUs.", "r²SCAN+rVV10 relaxation, 4 runs (62 atoms): from 10 s (20 k-points, 2 steps) to 25 s (18 k-points, 14 steps) on 16 vCPUs (AMD EPYC), summing to 65 s.", "r²SCAN+rVV10 single point with band energies, 2 runs (62 atoms, 20 k-points): 26 s (bands at 38 k-points) and 31 s (bands at 75 k-points) on 16 vCPUs (Intel Xeon).", "Together these used 46 vCPU-minutes."]}}